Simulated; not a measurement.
{"formula": "Sr2Ca3Rh2", "space_group": "C2/m", "property": "relaxed structure and formation energy", "method": {"name": "r²SCAN", "program": "dft", "known_error": "On alloys and other crystals with few anions or none in our tests, it missed measured formation enthalpies by 0.05 eV per atom and volumes by 1.5% on average. Its competing phases and elements may have used any of our builds. Put on one zero, their energies agreed within 0.13 meV per atom in nine of ten, but about one magnetic run in fifty ended in another state."}, "notes": ["A learned potential took the relaxation's first steps, and DFT finished it. No distortion of lower symmetry was looked for, except any that an order of spins or orbitals brings, so the crystal may be unstable against one.", "The hull is built from a list of measured and predicted phases of these elements, in the same method. Most of those were relaxed by a learned potential and then loosely by DFT, which in a few left the potential's cell as it was.", "In our tests the cohesive energies of 22 transition metals missed by 0.4 eV per atom on average, and a compound carries its elements' errors in proportion.", "The states at the Fermi level are averaged over about 0.1 eV.", "A label such as Ca1 counts that element's sites, in the structure's order.", "The formation energy is relative to fcc Sr (ferromagnetic in r²SCAN, unlike the real metal; the moments lower that metal by about 8 meV per Sr atom), fcc Ca and fcc Rh.", "Our list of phases has no other structure of this formula, so none was compared."], "structure": {"cell": {"a": 12.339, "b": 4.205, "c": 8.903, "beta": 112.97}, "sites": [["Sr", "4i", 0.3351, 0, 0.1954], ["Ca", "2a", 0, 0, 0], ["Ca", "4i", 0.1324, 0, 0.425], ["Rh", "4i", 0.3385, 0, 0.7803]], "relaxed_in": "r²SCAN", "before_relaxation": {"source": "a calculated one from the Alexandria database", "space_group": "C2/m", "cell": {"a": 12.276, "b": 4.246, "c": 8.875, "beta": 112.83}, "sites": [["Sr", "4i", 0.3375, 0, 0.1939], ["Ca", "2a", 0, 0, 0], ["Ca", "4i", 0.1323, 0, 0.4275], ["Rh", "4i", 0.3382, 0, 0.7808]]}}, "values": {"formation_energy_eV_per_atom": -0.244, "energy_above_hull_meV_per_atom": 43, "cohesive_energy_eV_per_atom": 3.2, "band_gap_eV": 0.0, "states_at_fermi_level_per_eV_per_atom": 0.53, "unenhanced_sommerfeld_coefficient_mJ_per_K2_per_mol_of_atoms": 1.24, "density_g_per_cm3": 3.91, "volume_Å3_per_atom": 30.38, "magnetic_order": "none", "dimensions_of_bonding": 3, "is_polar": false, "nearest_neighbours_Å": {"Ca–Rh": 2.9, "Sr–Rh": 3.07}, "neighbours": {"Sr": "4 Rh (2 at 3.07, 1 at 3.71 and 1 at 3.95 Å, the nearest two 87° apart), 6 Ca at 3.79 to 3.87 Å and 2 Sr at 3.90 Å", "Ca1": "4 Rh at 3.03 Å, 2 Ca at 3.49 Å and 6 Sr (4 at 3.79 and 2 at 3.81 Å)", "Ca2": "3 Rh (2 at 2.90 and 1 at 3.19 Å), 3 Ca (2 at 3.41 and 1 at 3.49 Å) and 3 Sr (1 at 3.80 and 2 at 3.87 Å)", "Rh": "5 Ca (2 at 2.90, 2 at 3.03 and 1 at 3.19 Å) and 4 Sr (2 at 3.07, 1 at 3.71 and 1 at 3.95 Å)"}, "lowest_mixture_of_other_formulas": [{"formula": "Ca5Rh2", "space_group": "C2/c", "share_of_atoms": 0.542, "formation_energy_eV_per_atom": -0.333, "structure_is_from": "Alexandria"}, {"formula": "Sr6Rh", "space_group": "Pnma", "share_of_atoms": 0.333, "formation_energy_eV_per_atom": -0.149, "structure_is_from": "Alexandria"}, {"formula": "CaRh2", "space_group": "P6_3/mmc", "share_of_atoms": 0.125, "formation_energy_eV_per_atom": -0.448, "structure_is_by_analogy": true}], "energy_above_that_mixture_meV_per_atom": 43}, "notes_on_the_results": {"notes": ["The relaxed crystal is itself among the listed phases, one from Alexandria.", "No moments survive from a start with parallel spins."]}, "run_times": {"relaxation_and_ground_state": ["The learned potential PET-MAD, first guess at the structure, which DFT may not use (7 atoms): 10 s on 4 vCPUs (AMD EPYC).", "r²SCAN single point, 3 runs (7 atoms): from 12 s (189 k-points, light settings) to 30 s (54 k-points, spin-polarised) on 4 vCPUs (AMD EPYC), summing to 71 s.", "r²SCAN single point (7 atoms, 432 k-points): 10 s on 16 vCPUs (AMD EPYC).", "r²SCAN relaxation (7 atoms, 225 k-points, 5 steps): 12 s on 16 vCPUs (AMD EPYC).", "r²SCAN single point with band energies (7 atoms, 240 k-points, bands at 282 k-points): 11 s on 16 vCPUs (AMD EPYC).", "Together these used 14 vCPU-minutes."]}}